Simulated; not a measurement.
{"formula": "Sr2InGaTe5", "space_group": "Cmc2_1", "property": "effective masses", "method": {"name": "r²SCAN+rVV10 without spin–orbit coupling or phonons, as the bare bands' conductivity masses, averaged over each edge's carriers at 300 K", "program": "The DFT code and BoltzTraP2 26.3.1", "known_error": "In our tests against HSE06 with spin–orbit coupling, r²SCAN's mean masses were 8% off for the electrons of 12 semiconductors and 13% off for the holes of nine, which were mostly too light."}, "notes": ["A carrier's mass is the harmonic mean over directions.", "The distance to the next band is the least at one k-point, among the states within 0.1 eV of the edge.", "Spin–orbit coupling on its heavy atoms can change the masses markedly.", "Coordinates of k are in the reciprocal axes of the conventional cell.", "The remaining notes are on the crystal's structure and ground state.", "Without spin–orbit coupling, a narrow gap in r²SCAN+rVV10 of a compound of Sb, Te, Hg or Tl can be too wide as well as too narrow.", "With spin–orbit coupling a gap in r²SCAN+rVV10 is usually too narrow, so it needn't be nearer the real one than the gap without."], "structure": {"cell": {"a": 4.295, "b": 20.667, "c": 13.252}, "sites": [["Sr", "4a", 0, 0.1128, 0], ["Sr", "4a", 0, 0.1174, 0.3803], ["In", "4a", 0, 0.2274, 0.6544], ["Ga", "4a", 0, 0.4349, 0.2303], ["Te", "4a", 0, 0.0425, 0.619], ["Te", "4a", 0, 0.2804, 1.0028], ["Te", "4a", 0, 0.3143, 0.3009], ["Te", "4a", 0, 0.3613, 0.6874], ["Te", "4a", 0, 0.4949, 0.4015]], "relaxed_in": "r²SCAN+rVV10", "starting_structure": "a calculated one from the Alexandria database"}, "values": {"electron_mass_mₑ": 0.38, "electron_masses_by_direction_mₑ": {"along a": 0.19, "along c": 0.49, "along b": 1.2}, "electron_density_of_states_mass_mₑ": 0.49, "effective_density_of_conduction_states_at_300_K_per_cm3": 8.6e+18, "conduction_bottom_at": "zone-boundary point k = (0, 1, 0)", "distance_to_the_next_conduction_band_eV": 0.26, "hole_mass_mₑ": 0.91, "hole_masses_by_direction_mₑ": {"along c": 0.52, "along a": 1.2, "along b": 1.9}, "hole_density_of_states_mass_mₑ": 1.2, "effective_density_of_valence_states_at_300_K_per_cm3": 3.3e+19, "valence_top_at": "Γ", "distance_to_the_next_valence_band_eV": 0.0}, "ground_state": {"method": "r²SCAN+rVV10", "program": "dft", "energy_above_hull_meV_per_atom": 38, "magnetic_order": "none"}, "run_times": {"this_property": ["r²SCAN+rVV10 single point with band energies, 6 runs (18 atoms, 81 k-points): from 22 s (bands at 28 k-points) to 3.1 min (bands at 175 k-points) on 16 vCPUs, summing to 11 min.", "BoltzTraP2, band interpolation and Boltzmann transport (18 atoms, 9 bands, 591 irreducible k-points): 14 s on 4 vCPUs (AMD EPYC).", "Together these used 3.0 vCPU-hours."]}}